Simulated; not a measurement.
{"formula": "SrCu2GeSe4", "space_group": "Ama2", "property": "Seebeck coefficient against doping and temperature", "of": {"carriers": "electrons"}, "method": {"name": "Boltzmann equation at a constant relaxation time, on r²SCAN's bands with spin–orbit coupling", "program": "The DFT code and BoltzTraP2 26.3.1", "known_error": "In our tests on 18 doped crystals with gaps under 1 eV in r²SCAN, it missed 76 measured coefficients by 24 μV/K in the median, and nine in ten by under 100. Our checks add no k-points between the lines that a note describes, so a value can occasionally be off by several times what they show, above all where many bands cross near an edge, as in a supercell."}, "notes": ["Each mass is that of one parabolic band with as many electrons and the same conductivity or Seebeck coefficient. Those are of the electrons alone, and count the undoped crystal's own among them.", "The values without an axis are for grains of all orientations side by side.", "While one sign of carrier conducts, the coefficient depends on how the relaxation time changes with energy, and not on its length. The second set of values has scattering in proportion to the density of states, which in doped crystals missed measurements by more, nearly always falling short, and sometimes had the wrong sign.", "The highest power factor is sought among the dopings of 10¹⁷ to 10²¹ per cm³ that give the coefficient the carriers' own sign, and leave the Fermi level within 0.5 eV of the gap.", "Doping only moves the Fermi level in the static crystal's bands, which is crude at 10²¹ per cm³. Phonon drag and polarons are left out, and whether the crystal can be so doped or so heated isn't calculated.", "The remaining notes are on the crystal's structure and ground state.", "r²SCAN puts Cu's and Ag's filled d levels too high, so such a compound's gap is typically 0.6 to 1.1 eV too narrow, and can close."], "caution": "Some of these results are doubtful; see the notes after them.", "values": {"net_doping_per_cm3": [1e+18, 1e+19, 1e+20, 1e+21], "seebeck_coefficient_microvolt_per_K": {"300 K": [-491, -297, -129, -32], "600 K": [-592, -396, -208, -60], "900 K": [-450, -445, -255, -83]}, "seebeck_coefficient_with_scattering_by_density_of_states_microvolt_per_K": {"300 K": [-434, -240, -77, -6], "600 K": [-525, -329, -144, -15], "900 K": [-478, -381, -191, -30]}, "seebeck_coefficient_by_axis_microvolt_per_K": {"a": {"300 K": [-490, -296, -128, -34], "600 K": [-592, -395, -208, -62], "900 K": [-369, -443, -256, -83]}, "b": {"300 K": [-490, -295, -127, -30], "600 K": [-588, -390, -202, -57], "900 K": [-525, -441, -250, -82]}, "c": {"300 K": [-493, -298, -131, -31], "600 K": [-595, -398, -211, -59], "900 K": [-525, -448, -257, -82]}}, "conductivity_over_relaxation_time_1e18_per_ohm_m_s": {"300 K": [0.048, 0.47, 4.5, 32], "600 K": [0.042, 0.42, 4.0, 29], "900 K": [0.055, 0.36, 3.5, 25]}, "conductivity_over_relaxation_time_by_axis_1e18_per_ohm_m_s": {"a": {"300 K": [0.065, 0.65, 6.1, 43], "600 K": [0.058, 0.57, 5.5, 40], "900 K": [0.081, 0.49, 4.7, 34]}, "b": {"300 K": [0.024, 0.24, 2.2, 14], "600 K": [0.021, 0.2, 1.9, 13], "900 K": [0.025, 0.17, 1.6, 11]}, "c": {"300 K": [0.054, 0.54, 5.1, 38], "600 K": [0.049, 0.49, 4.7, 34], "900 K": [0.061, 0.42, 4.1, 30]}}, "undoped_seebeck_coefficient_microvolt_per_K": {"600 K": -254, "900 K": -187}, "undoped_seebeck_coefficient_with_scattering_by_density_of_states_microvolt_per_K": {"600 K": -512, "900 K": -359}, "undoped_seebeck_coefficient_by_axis_microvolt_per_K": {"a": {"600 K": -15, "900 K": -36}, "b": {"600 K": -531, "900 K": -379}, "c": {"600 K": -571, "900 K": -365}}, "undoped_conductivity_over_relaxation_time_1e18_per_ohm_m_s": {"600 K": 0.0011, "900 K": 0.038}, "undoped_conductivity_over_relaxation_time_by_axis_1e18_per_ohm_m_s": {"a": {"600 K": 0.0019, "900 K": 0.062}, "b": {"600 K": 0.00044, "900 K": 0.015}, "c": {"600 K": 0.001, "900 K": 0.037}}, "undoped_carriers_of_each_sign_per_cm3": {"600 K": 1.7e+16, "900 K": 6.9e+17}, "fermi_level_above_the_conduction_band_bottom_eV": {"300 K": [-0.08, -0.02, 0.07, 0.28], "600 K": [-0.23, -0.1, 0.03, 0.26], "900 K": [-0.37, -0.22, -0.03, 0.24]}, "conductivity_mass_in_electron_masses": {"300 K": [0.59, 0.59, 0.63, 0.89], "600 K": [0.67, 0.67, 0.7, 0.98], "900 K": [0.78, 0.78, 0.81, 1.1]}, "seebeck_mass_in_electron_masses": {"300 K": [0.98, 0.99, 1.1, 1.1], "600 K": [1.1, 1.1, 1.1, 1.0], "900 K": [1.1, 1.1, 1.1, 0.96]}, "highest_power_factor_over_relaxation_time_1e10_W_per_m_K2_s": {"300 K": 7.5, "600 K": 20, "900 K": 27}, "doping_at_that_power_factor_per_cm3": {"300 K": 1e+20, "600 K": 2e+20, "900 K": 3e+20}, "seebeck_coefficient_at_that_power_factor_microvolt_per_K": {"300 K": -110, "600 K": -148, "900 K": -171}, "gap_of_these_bands_eV": 0.92}, "structure": {"cell": {"a": 10.763, "b": 10.816, "c": 6.57}, "sites": [["Sr", "4a", 0, 0, 0], ["Cu", "8c", 0.1301, 0.2189, 0.4054], ["Ge", "4b", 0.25, 0.3536, 0.903], ["Se", "4b", 0.25, 0.0522, 0.2451], ["Se", "4b", 0.25, 0.3934, 0.2587], ["Se", "8c", 0.0765, 0.2471, 0.7589]], "relaxed_in": "r²SCAN", "starting_structure": "a calculated one from the Materials Project"}, "ground_state": {"method": "r²SCAN", "program": "dft", "energy_above_hull_meV_per_atom": 12, "magnetic_order": "none"}, "notes_on_the_results": {"notes": ["The undoped crystal's own electrons and holes change the coefficient by 10 μV/K or more up to 10¹⁸ per cm³ at 900 K, and the second set's often at heavier doping and lower temperature too. Those values hang on the gap, and on giving electrons and holes the same relaxation time. r²SCAN usually makes a gap too narrow.", "The bands have a gap of 0.92 eV, against a gap of 0.92 eV without spin–orbit coupling.", "Within 0.3 eV of their bottom, the conduction bands have minima at a point near k = (0, 0, 0.64) (2 valleys) and at Γ (one valley, 0.08 eV higher). Here k is in the reciprocal axes of the conventional cell. Valleys with a barrier of under 15 meV between them count as one. Where two bands cross, the interpolation can make the crossing look like a valley.", "The sums count the calculated bands' states within 1.2 eV of the band edges, with BoltzTraP2's limit on the Fermi function's argument (fd._FD_XMAX) set to 60. For the second set, our script finds the mean squared velocity at each energy in bins of 0.005 meV, on up to eight randomly shifted k-meshes.", "BoltzTraP2 interpolated the bands from 638 k-points that symmetry leaves distinct, and misses further points near the edges by about 1 meV. The crystal's lattice planes lie up to 10.8 Å apart, so each k-point near a band edge was put on a line of 12 across the zone, at right angles to those planes. As a check, the sums were repeated with lines of half as many, and with a Fourier series that is smoother from one line to the next, each time with other random shifts. That changes the given tables of Seebeck coefficients and conductivities by 2% or less, with a coefficient's size taken as at least 86 μV/K and at most 500.", "The undoped values hang on the gap, and the coefficient above all on the assumption that electrons and holes have the same relaxation time. At 600 K they hold only for a perfect crystal, since a real one's defects can outnumber so few carriers. At 300 K so few carriers cross the gap that they aren't given."]}, "run_times": {"this_property": ["r²SCAN+SOC single point with band energies, 3 runs (16 atoms, 48 k-points): from 85 s (bands at 26 k-points) to 4.0 min (bands at 124 k-points) on 16 vCPUs, summing to 7.4 min.", "r²SCAN+SOC single point with band energies, 3 runs (16 atoms, 48 k-points, bands at 136 k-points): 2.5 to 6.6 min each on 16 vCPUs (Intel Xeon), summing to 15 min.", "BoltzTraP2, band interpolation and Boltzmann transport, 3 runs (16 atoms, 18 bands): from 11 s to 12 s (both of those: 638 irreducible k-points) on 4 vCPUs (AMD EPYC), summing to 34 s.", "BoltzTraP2, band interpolation and search for valleys (16 atoms, 18 bands, 236 irreducible k-points): 3 s on 4 vCPUs (AMD EPYC).", "Together these used 6.0 vCPU-hours."]}}